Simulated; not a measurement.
{"formula": "LaPdP", "space_group": "P-6m2", "property": "band gap", "method": {"name": "HSE06, without phonons or spin–orbit coupling", "program": "dft", "known_error": "In our tests HSE06 closed several narrow gaps, of up to 0.3 eV, and an optical one of 0.75 eV. A zero can also be false where the real crystal has a lower symmetry."}, "caution": "The crystal's structure or ground state is in some doubt; see the notes after the results.", "values": {"band_gap_eV": 0.0}, "structure": {"cell": {"a": 4.262, "c": 4.039}, "sites": [["La", "1a", 0, 0, 0], ["Pd", "1d", "1/3", "2/3", 0.5], ["P", "1f", "2/3", "1/3", 0.5]], "relaxed_in": "r²SCAN", "starting_structure": "a calculated one from the Alexandria database"}, "ground_state": {"method": "r²SCAN", "program": "dft", "energy_above_hull_meV_per_atom": 13, "band_gap_eV": 0.0, "magnetic_order": "none"}, "notes_on_the_results": {"notes": ["The remaining notes are on the crystal's structure and ground state.", "The crystal lies 13 meV per atom above another structure of this formula, one from the Materials Project in space group P6_3/mmc."]}, "run_times": {"this_property": ["HSE06 single point with band energies (3 atoms, 7×7×7 k-mesh, bands at 5 k-points): 17 s on 16 vCPUs (AMD EPYC)."]}}